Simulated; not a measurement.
{"formula": "BaCaPb", "space_group": "Pnma", "property": "refractive index and optical absorption", "method": {"name": "r²SCAN with spin–orbit coupling, by independent particles, with the shift that would give HSE06's gap without the coupling, and without excitons, local fields or phonons", "program": "dft", "known_error": "In our tests it missed 15 measured gaps of compounds of Tl, Pb or Bi by 0.4 eV on average, mostly too low, and eight refractive indices were 4% too high."}, "notes": ["Each transition is smeared by 0.1 eV, which limits how well an onset is placed.", "The remaining notes are on the crystal's structure and ground state.", "The ground state's two gaps alone don't show whether spin–orbit coupling has inverted the bands.", "Without spin–orbit coupling, the gap in r²SCAN of a compound of Pb, Bi or Po can be far wider than the real one, as it is in PbTe and Bi₂Te₃.", "With spin–orbit coupling a gap in r²SCAN is usually too narrow, unless the bands are inverted, so it needn't be nearer the real one than the gap without."], "values": {"refractive_index_at_long_wavelengths": 4.06, "electronic_permittivity": 16.4, "refractive_index_at_589_nm": 3.63, "refractive_index_at_589_nm_by_polarisation": {"along a": 3.64, "along b": 3.31, "along c": 3.93}, "birefringence_at_long_wavelengths": 0.246, "birefringence_at_589_nm": 0.615, "abbe_number": null, "onset_of_direct_absorption_at_1_per_μm_eV": 0.48, "onset_above_band_gap_eV": 0.06, "onset_of_direct_absorption_at_10_per_μm_eV": 1.12, "direct_absorption_at_589_nm_per_μm": 54, "efficiency_of_an_ideal_solar_cell_0.5_μm_thick_by_direct_absorption_percent": 10.0}, "structure": {"cell": {"a": 8.955, "b": 5.354, "c": 9.745}, "sites": [["Ba", "4c", 0.0208, 0.25, 0.1816], ["Ca", "4c", 0.144, 0.25, 0.5724], ["Pb", "4c", 0.2758, 0.25, 0.8927]], "relaxed_in": "r²SCAN", "starting_structure": "a calculated one from the Materials Project"}, "ground_state": {"method": "r²SCAN", "program": "dft", "energy_above_hull_meV_per_atom": 0, "magnetic_order": "none"}, "notes_on_the_results": {"notes": ["Every transition is moved up by 0.11 eV, which without the coupling would make the least direct gap 0.66 eV, as in HSE06. The coupling narrows r²SCAN's least direct gap by 0.19 eV, to 0.36 eV, which the shift makes 0.47 eV. It narrows r²SCAN's band gap by 0.19 eV, and the same change turns the 0.60 eV in HSE06 into 0.41 eV.", "Some polarisation reaches 1 per μm at 0.47 eV, and at 0.88 eV all of them do, a spread of 0.40 eV. By axis, it is first reached at 0.71 eV along a, 0.47 eV along b and 0.88 eV along c.", "Up to 7 eV, the mean ε₂, smoothed, has a peak of 17 at 2.1 eV.", "Light of 589 nm lies above the direct gap, so the index there is the real part of a complex one, which we haven't tested and which can change fast with the wavelength. The mean index doesn't rise from 656 nm to 486, where it is 3.77 and 2.93, so it has no Abbe number.", "Sunlight (AM1.5G) offers 66.9 mA/cm² above the band gap of 0.41 eV, of which a film 500 nm thick on a mirror, with no reflection at its front, absorbs 65.3 by direct transitions. With only the radiative loss of a perfect absorber with that gap, a film's efficiency would be 10.0%.", "Without the coupling, by the same functional and shift, absorption would reach 1 per μm at 0.66 eV, which is 0.06 eV above its band gap of 0.60 eV; the spread between polarisations would be 0.43 eV; at 589 nm the absorption would be 48 per μm and the index 3.81; a film's efficiency would be 18.3%."]}, "run_times": {"this_property": ["r²SCAN single point, 2 runs (12 atoms): 13 s (24 k-points) and 24 s (90 k-points) on 4 vCPUs (AMD EPYC).", "HSE06 single point with band energies (12 atoms, 45 k-points, bands at 8 k-points): 33 s on 32 vCPUs (AMD EPYC).", "r²SCAN+SOC single point with band energies (12 atoms, 45 k-points, with a search for the band edges over many further k-points): 17 s on 16 vCPUs (AMD EPYC).", "r²SCAN+SOC ground state and band symmetries (12 atoms, 96 k-points): 2.7 min on 16 vCPUs (AMD EPYC).", "r²SCAN+SOC single point with independent-particle optics (12 atoms, 128 k-points, 1,024-point k-mesh for the optics, 238 empty bands): 37 min on 32 vCPUs (AMD EPYC).", "r²SCAN single point with independent-particle optics (12 atoms, 128 k-points, 1,024-point k-mesh for the optics, 119 empty bands): 3.0 min on 16 vCPUs (AMD EPYC).", "r²SCAN single point with independent-particle optics (12 atoms, 72 k-points, 119 empty bands): 18 min on 4 vCPUs (AMD EPYC).", "Together these used 23 vCPU-hours."]}}